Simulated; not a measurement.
{"material": "amorphous Si₀.₉Sc₀.₁O₁.₉₅ on 4H-SiC", "family": "amorphous insulators on GaN and silicon carbide", "design": {"channel": "4H-SiC", "host": "Si", "guest": "Sc", "share": 0.1, "nitrogen": 0}, "what": "one cell of amorphous Si₀.₉Sc₀.₁O₁.₉₅", "formula": "Sc4O76Si35", "method": "Quenched from the melt with the learned potential PET-MAD, which also gave the vibrations, and relaxed with its cell in r²SCAN (our DFT code). The gap with vibrations is from one snapshot, so its difference from the gap at rest is noisy. A gap is at Γ. It passes over one filled level for every 20 anions, and up to as many empty ones that are spread over fewer than ten atoms. The optical permittivity is from r²SCAN in VASP.", "check_against_measurements": {"summary": "Barriers for holes were compared with 18 photoemission values from three groups, mostly of simple oxides on GaN. A change of insulator within one group's values was 0.63 eV off, against 1.03 eV for predicting no change, but among the metal oxides alone it was hardly better than predicting no change. Barriers for electrons failed the same check (1.6 eV off, no better than no change), and oxynitrides, the interface's own dipole and the other properties are unchecked.", "properties": {"barrier for holes": {"bar": "missed, with an error in a change of 0.63 eV, where 0.5 was allowed and predicting no change gives 1.03", "least_change_taken_as_resolved": "0.65 eV"}}, "failed": {"barrier for electrons": "an error in a change of 1.63 eV, against a bar of 0.50 and 1.60 for predicting no change"}}, "known_limit": "Against 12 measured cases on GaN and SiC, ten of this method's conduction edges were within about 0.8 eV, as often high as low. MgO's was about 3 eV too low, and that of an oxide of Al and Ti 1.5 eV too high. So a change in the barrier for electrons between insulators was no better than predicting none.", "caveats": ["By our own rule, a cell is partly crystallised if its cations' strongest Bragg peak is over half a perfect crystal's. Glassy ones have 0.15 to 0.4 of it, and some lie between.", "The hybrid's gaps of these glasses can miss those of real films by about 2 eV either way. Silica's is 9.9 eV against a measured 8.9 (Afanas'ev and Stesmans, 2000), and MgO's barriers on GaN are 2.3 eV for holes and 0.1 for electrons, against a measured 1.2 and 2.8 (Supardan and colleagues, 2019)."], "quench_ps": 13.8, "partly_crystallised": false, "density_g_cm3": 2.45, "optical_permittivity_zz": 2.33, "gap_ev": {"r2scan": 5.72, "hse06": 7.122, "dielectric_dependent_pbe0": 9.928, "dielectric_dependent_pbe0_with_vibrations": 8.633}, "cations": {"Sc": {"anions_around": 5.25, "median_bond_angstrom": 2.115}, "Si": {"anions_around": 4.0, "median_bond_angstrom": 1.62}}, "largest_force_left_ev_angstrom": 0.023, "structure_from_learned_potential": {"lattice_angstrom": [[11.754, 0.0, 0.0], [0.0, 11.754, 0.0], [0.0, 0.0, 11.754]], "sites_fractional": [["O", 0.4908, 0.4653, 0.0067], ["O", 0.011, 0.2531, 0.9767], ["O", 0.9658, 0.546, 0.4999], ["O", 0.1653, 0.4511, 0.4667], ["Si", 0.3001, 0.4539, 0.4381], ["O", 0.1298, 0.0465, 0.6249], ["O", 0.1362, 0.1137, 0.8379], ["Si", 0.131, 0.0471, 0.4867], ["Si", 0.9709, 0.3602, 0.0531], ["Si", 0.4686, 0.6493, 0.4115], ["O", 0.8744, 0.6483, 0.6692], ["Si", 0.7047, 0.0285, 0.5737], ["Si", 0.0017, 0.6704, 0.2694], ["O", 0.5657, 0.6687, 0.911], ["Si", 0.8928, 0.1511, 0.4658], ["O", 0.7785, 0.4467, 0.5963], ["Si", 0.8445, 0.3373, 0.6582], ["Si", 0.7775, 0.4935, 0.9598], ["Si", 0.1103, 0.158, 0.9682], ["Si", 0.0462, 0.4793, 0.4101], ["O", 0.9513, 0.4225, 0.6942], ["O", 0.8276, 0.0378, 0.5101], ["O", 0.8751, 0.6335, 0.2312], ["O", 0.5217, 0.7285, 0.5117], ["Si", 0.0624, 0.8029, 0.4846], ["Si", 0.8944, 0.5256, 0.6156], ["O", 0.7061, 0.3784, 0.9601], ["O", 0.7073, 0.0211, 0.1383], ["O", 0.4195, 0.7328, 0.3103], ["O", 0.6972, 0.1325, 0.9234], ["O", 0.5588, 0.5125, 0.7847], ["Sc", 0.959, 0.9565, 0.8925], ["O", 0.5846, 0.3365, 0.4363], ["O", 0.107, 0.614, 0.9709], ["O", 0.8944, 0.8457, 0.7894], ["O", 0.0689, 0.8405, 0.9813], ["Si", 0.6434, 0.6233, 0.8007], ["Si", 0.1845, 0.6901, 0.6732], ["O", 0.0861, 0.4228, 0.0935], ["O", 0.3088, 0.9951, 0.7496], ["O", 0.3601, 0.3881, 0.748], ["O", 0.7075, 0.0672, 0.7064], ["O", 0.9996, 0.7581, 0.372], ["O", 0.5776, 0.948, 0.9655], ["Si", 0.8619, 0.3323, 0.2974], ["O", 0.0634, 0.7288, 0.1597], ["O", 0.4477, 0.1695, 0.3928], ["O", 0.9273, 0.9279, 0.1912], ["O", 0.1234, 0.9177, 0.4425], ["O", 0.2423, 0.8675, 0.2102], ["O", 0.3282, 0.4144, 0.3117], ["Si", 0.2135, 0.0907, 0.725], ["Si", 0.4867, 0.5523, 0.9002], ["O", 0.8903, 0.3248, 0.161], ["O", 0.4862, 0.2347, 0.6168], ["O", 0.8854, 0.2433, 0.568], ["O", 0.7335, 0.5692, 0.071], ["O", 0.0705, 0.719, 0.7445], ["O", 0.8102, 0.9399, 0.9897], ["O", 0.3062, 0.1255, 0.2208], ["Sc", 0.3858, 0.4234, 0.1607], ["Si", 0.4478, 0.9223, 0.007], ["O", 0.9083, 0.4544, 0.9747], ["Sc", 0.5866, 0.3343, 0.0566], ["O", 0.2835, 0.7731, 0.7176], ["O", 0.6294, 0.1188, 0.5026], ["O", 0.4051, 0.9567, 0.3303], ["O", 0.8986, 0.6987, 0.0162], ["O", 0.1559, 0.7157, 0.5394], ["O", 0.1953, 0.434, 0.8923], ["O", 0.7551, 0.4178, 0.3199], ["O", 0.3867, 0.0455, 0.0244], ["O", 0.2719, 0.2044, 0.6789], ["Si", 0.6899, 0.0168, 0.9979], ["Si", 0.5359, 0.2176, 0.4872], ["Si", 0.1704, 0.4987, 0.0137], ["Si", 0.0348, 0.715, 0.0217], ["O", 0.4475, 0.8547, 0.1261], ["O", 0.248, 0.0945, 0.4339], ["Si", 0.807, 0.6742, 0.1183], ["Si", 0.9468, 0.7625, 0.6983], ["O", 0.5662, 0.5565, 0.3685], ["Si", 0.8061, 0.9185, 0.135], ["O", 0.8961, 0.094, 0.8269], ["Si", 0.5766, 0.7995, 0.6164], ["O", 0.7451, 0.7941, 0.149], ["O", 0.3861, 0.8569, 0.9031], ["O", 0.6492, 0.7123, 0.6972], ["Si", 0.2787, 0.4879, 0.7963], ["Si", 0.3738, 0.8491, 0.2454], ["O", 0.5628, 0.3963, 0.2144], ["Si", 0.3663, 0.2976, 0.6449], ["O", 0.7636, 0.5738, 0.8477], ["O", 0.065, 0.0463, 0.0332], ["O", 0.4291, 0.2597, 0.0883], ["O", 0.0739, 0.5611, 0.3035], ["O", 0.6588, 0.8988, 0.5668], ["O", 0.2791, 0.5239, 0.089], ["O", 0.837, 0.2067, 0.351], ["Si", 0.7731, 0.143, 0.8016], ["O", 0.2268, 0.2034, 0.026], ["O", 0.9764, 0.372, 0.3626], ["O", 0.9673, 0.8296, 0.5791], ["Si", 0.3391, 0.1561, 0.0904], ["Si", 0.6169, 0.429, 0.3383], ["Sc", 0.0946, 0.9152, 0.143], ["O", 0.3619, 0.5765, 0.4616], ["O", 0.0241, 0.1194, 0.4401], ["O", 0.3448, 0.3615, 0.5276], ["Si", 0.3527, 0.0839, 0.3449], ["O", 0.3578, 0.5792, 0.8634], ["O", 0.217, 0.5577, 0.6945], ["O", 0.4823, 0.862, 0.6954], ["O", 0.7764, 0.2748, 0.7591], ["Si", 0.3653, 0.8705, 0.767]]}, "structure_after_r2scan": {"lattice_angstrom": [[12.019, 0.295, 0.14], [0.295, 11.627, 0.021], [0.14, 0.021, 11.547]], "sites_fractional": [["O", 0.4973, 0.4585, 0.001], ["O", 0.0152, 0.2619, 0.9718], ["O", 0.9772, 0.5449, 0.515], ["O", 0.1687, 0.4431, 0.4578], ["Si", 0.3026, 0.4503, 0.4377], ["O", 0.1296, 0.0538, 0.626], ["O", 0.1318, 0.1071, 0.841], ["Si", 0.1304, 0.0512, 0.4862], ["Si", 0.9761, 0.3686, 0.0546], ["Si", 0.4635, 0.6425, 0.4073], ["O", 0.8896, 0.6504, 0.6887], ["Si", 0.7054, 0.0207, 0.5686], ["Si", 0.9994, 0.6742, 0.2734], ["O", 0.5602, 0.6649, 0.9047], ["Si", 0.8885, 0.1482, 0.4669], ["O", 0.7815, 0.4635, 0.6001], ["Si", 0.8322, 0.3419, 0.66], ["Si", 0.7793, 0.5006, 0.9706], ["Si", 0.1118, 0.161, 0.9719], ["Si", 0.0468, 0.4751, 0.4137], ["O", 0.9411, 0.4107, 0.7047], ["O", 0.8285, 0.0323, 0.5079], ["O", 0.8744, 0.6462, 0.2395], ["O", 0.5249, 0.7215, 0.5013], ["Si", 0.0694, 0.8054, 0.4868], ["Si", 0.8995, 0.5265, 0.629], ["O", 0.7193, 0.3818, 0.9796], ["O", 0.695, 0.0345, 0.1401], ["O", 0.4091, 0.7271, 0.3076], ["O", 0.6772, 0.1405, 0.922], ["O", 0.5648, 0.5051, 0.7781], ["Sc", 0.9575, 0.9721, 0.8971], ["O", 0.5809, 0.3264, 0.4315], ["O", 0.1086, 0.6176, 0.9716], ["O", 0.9064, 0.8542, 0.7983], ["O", 0.0642, 0.8486, 0.9841], ["Si", 0.6429, 0.6162, 0.7955], ["Si", 0.1944, 0.6882, 0.6725], ["O", 0.0882, 0.4256, 0.0952], ["O", 0.3063, 0.9895, 0.7444], ["O", 0.371, 0.3795, 0.7533], ["O", 0.7036, 0.0649, 0.703], ["O", 0.0057, 0.7646, 0.3751], ["O", 0.5794, 0.9442, 0.9667], ["Si", 0.8635, 0.3341, 0.3007], ["O", 0.0601, 0.7324, 0.1619], ["O", 0.4438, 0.1623, 0.3923], ["O", 0.9182, 0.941, 0.1934], ["O", 0.1289, 0.9196, 0.4441], ["O", 0.2375, 0.8694, 0.2075], ["O", 0.3411, 0.4108, 0.3108], ["Si", 0.2122, 0.09, 0.726], ["Si", 0.4889, 0.5475, 0.8941], ["O", 0.9005, 0.3289, 0.1647], ["O", 0.4844, 0.22, 0.6153], ["O", 0.8701, 0.2423, 0.5692], ["O", 0.7355, 0.5857, 0.078], ["O", 0.0832, 0.7218, 0.7488], ["O", 0.8055, 0.9514, 0.9912], ["O", 0.3089, 0.1306, 0.2172], ["Sc", 0.3958, 0.4234, 0.1553], ["Si", 0.4501, 0.9193, 0.0023], ["O", 0.9105, 0.4676, 0.9813], ["Sc", 0.5919, 0.3158, 0.0412], ["O", 0.2927, 0.7661, 0.7142], ["O", 0.6293, 0.1073, 0.4911], ["O", 0.3949, 0.9522, 0.3306], ["O", 0.9001, 0.7085, 0.02], ["O", 0.1641, 0.7149, 0.5375], ["O", 0.2017, 0.4334, 0.8929], ["O", 0.7509, 0.4158, 0.3203], ["O", 0.3873, 0.0456, 0.0155], ["O", 0.2715, 0.2044, 0.6876], ["Si", 0.6805, 0.0211, 0.9983], ["Si", 0.5331, 0.2074, 0.4816], ["Si", 0.1726, 0.4993, 0.016], ["Si", 0.0331, 0.7214, 0.022], ["O", 0.4432, 0.8516, 0.1236], ["O", 0.2415, 0.1021, 0.4308], ["Si", 0.8085, 0.687, 0.1241], ["Si", 0.959, 0.7648, 0.7077], ["O", 0.5567, 0.5459, 0.3548], ["Si", 0.8, 0.933, 0.1399], ["O", 0.8805, 0.1065, 0.8286], ["Si", 0.5793, 0.7925, 0.6053], ["O", 0.7435, 0.809, 0.1559], ["O", 0.3952, 0.8529, 0.8971], ["O", 0.6506, 0.7028, 0.6875], ["Si", 0.2869, 0.4838, 0.7976], ["Si", 0.3659, 0.8471, 0.2429], ["O", 0.5709, 0.3755, 0.2044], ["Si", 0.3677, 0.2892, 0.6482], ["O", 0.7597, 0.5701, 0.8496], ["O", 0.0639, 0.0555, 0.0441], ["O", 0.4271, 0.2591, 0.0773], ["O", 0.0672, 0.5581, 0.304], ["O", 0.6633, 0.8903, 0.5609], ["O", 0.2788, 0.52, 0.0898], ["O", 0.8397, 0.2054, 0.3485], ["Si", 0.7577, 0.1486, 0.797], ["O", 0.2263, 0.2048, 0.0216], ["O", 0.9696, 0.374, 0.3727], ["O", 0.975, 0.8312, 0.5848], ["Si", 0.3395, 0.1588, 0.0835], ["Si", 0.6147, 0.4169, 0.3296], ["Sc", 0.0875, 0.9188, 0.1499], ["O", 0.3614, 0.5722, 0.4649], ["O", 0.0199, 0.12, 0.4424], ["O", 0.3437, 0.357, 0.5315], ["Si", 0.3486, 0.085, 0.3432], ["O", 0.3616, 0.5759, 0.8613], ["O", 0.227, 0.5526, 0.6918], ["O", 0.4827, 0.8589, 0.6831], ["O", 0.7511, 0.2821, 0.7538], ["Si", 0.3692, 0.8648, 0.7605]]}, "run_times": ["r²SCAN and HSE06 on the channel's crystal in our DFT code (8 atoms): 8 s on 16 vCPUs (Intel Xeon).", "melt, quench and vibrations of the glass with PET-MAD, 6 runs (115 atoms): 929 to 3,135 s each on 4 vCPUs (AMD EPYC, Intel Xeon).", "r²SCAN relaxation of the glass in our DFT code, 6 runs (115 atoms): 183 to 496 s each on 16 vCPUs (AMD EPYC, Intel Xeon).", "levels of the glass in our DFT code, once with HSE06 and twice with dielectric-dependent PBE0, 6 runs (115 atoms): 244 to 432 s each on 16 vCPUs (AMD EPYC, Intel Xeon).", "melt and quench of the insulator on the channel with PET-MAD, 10 runs (289 atoms): 1,184 to 4,136 s each on 16 vCPUs (AMD EPYC, Intel Xeon).", "r²SCAN relaxation of the stack in our DFT code, 10 runs (385 atoms): 173 to 745 s each on 16 vCPUs (AMD EPYC, Intel Xeon)."]}